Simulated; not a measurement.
{"series": "A free film of a compound in the phase α-PbO₂-type (Pbcn) with (110) faces, 4 layers of cations thick, at its crystal's own lattice, with 2 × (HF taken up) on each face of the cell", "what_changes": "the compound", "about": "These values are gathered from the members' own records, and the series may have further members that aren't given here. A pair of members is compared in the methods that have both. The methods disagree on it if two put it in opposite orders, each by more than any stated margin, and it's otherwise too close to tell if one is within that margin. Signs are counted likewise. A percentage is null where the mean size is within the margin. Agreement between methods doesn't show that they're right.", "quantities": [{"quantity": "the mean surface energy of its two faces, against free HF at 0 K, in J/m²", "methods_and_checks": ["Single points, in VASP unless another code is named, on r²SCAN+rVV10 structures that the learned potential PET-MAD searched, at 0 K with static nuclei. One-shot HSE06 is HSE06's energy and levels on r²SCAN+rVV10's orbitals, without self-consistency. It hasn't been checked against measurements. A search with twice the effort, from another seed, found a lower form, by over 0.02 J/m², in 3 of 34 films with an ending or moved ions that keep their phase. The largest gain was 0.09 J/m², or 8% of their mean surface energy. The records give the forms so found, but a film with no such start may have missed as much."], "members": [{"member": "TiO2", "r²SCAN+rVV10": -0.407, "r²SCAN": -0.525, "PBEsol": -0.494, "LDA": -0.579, "one-shot HSE06": -0.501}, {"member": "SnO2", "r²SCAN+rVV10": -0.309, "r²SCAN": -0.433, "PBEsol": -0.434, "LDA": -0.516, "one-shot HSE06": -0.408}, {"member": "GeO2", "r²SCAN+rVV10": -0.517, "r²SCAN": -0.657, "PBEsol": -0.656, "LDA": -0.781, "one-shot HSE06": -0.607}], "agreement": {"margin": 0.02, "all methods": {"on_each_member's_sign": {"agree": 3, "disagree": 0}, "on_each_pair's_order": {"agree": 3, "disagree": 0}}, "r²SCAN against r²SCAN+rVV10": {"on_each_member's_sign": {"agree": 3, "disagree": 0}, "on_each_pair's_order": {"agree": 3, "disagree": 0}, "mean_difference": -0.127, "mean_absolute_difference_as_percent_of_the_mean_size": 31.0, "mean_absolute_difference_in_changes_between_members_as_percent_of_their_mean_size": 10.6}, "PBEsol against r²SCAN+rVV10": {"on_each_member's_sign": {"agree": 3, "disagree": 0}, "on_each_pair's_order": {"agree": 3, "disagree": 0}, "mean_difference": -0.117, "mean_absolute_difference_as_percent_of_the_mean_size": 28.5, "mean_absolute_difference_in_changes_between_members_as_percent_of_their_mean_size": 25.0}, "LDA against r²SCAN+rVV10": {"on_each_member's_sign": {"agree": 3, "disagree": 0}, "on_each_pair's_order": {"agree": 3, "disagree": 0}, "mean_difference": -0.214, "mean_absolute_difference_as_percent_of_the_mean_size": 52.1, "mean_absolute_difference_in_changes_between_members_as_percent_of_their_mean_size": 44.2}, "one-shot HSE06 against r²SCAN+rVV10": {"on_each_member's_sign": {"agree": 3, "disagree": 0}, "on_each_pair's_order": {"agree": 3, "disagree": 0}, "mean_difference": -0.0943, "mean_absolute_difference_as_percent_of_the_mean_size": 23.0, "mean_absolute_difference_in_changes_between_members_as_percent_of_their_mean_size": 4.3}}}, {"quantity": "the film's energy over the compound's usual crystal, against free HF at 0 K, in meV per cation", "methods_and_checks": ["Single points, in VASP unless another code is named, on r²SCAN+rVV10 structures that the learned potential PET-MAD searched, at 0 K with static nuclei. One-shot HSE06 is HSE06's energy and levels on r²SCAN+rVV10's orbitals, without self-consistency. It hasn't been checked against measurements. A search with twice the effort, from another seed, found a lower form, by over 0.02 J/m², in 3 of 34 films with an ending or moved ions that keep their phase. The largest gain was 0.09 J/m², or 8% of their mean surface energy. The records give the forms so found, but a film with no such start may have missed as much."], "members": [{"member": "TiO2", "r²SCAN+rVV10": -137.1, "r²SCAN": -162.1, "PBEsol": -157.1, "LDA": -185.4, "one-shot HSE06": -144.9}, {"member": "SnO2", "r²SCAN+rVV10": -52.4, "r²SCAN": -80.7, "PBEsol": -89.0, "LDA": -119.5, "one-shot HSE06": -64.1}, {"member": "GeO2", "r²SCAN+rVV10": -32.1, "r²SCAN": -58.8, "PBEsol": -69.2, "LDA": -107.8, "one-shot HSE06": -39.7}], "agreement": {"margin": 3.0, "all methods": {"on_each_member's_sign": {"agree": 3, "disagree": 0}, "on_each_pair's_order": {"agree": 3, "disagree": 0}}, "r²SCAN against r²SCAN+rVV10": {"on_each_member's_sign": {"agree": 3, "disagree": 0}, "on_each_pair's_order": {"agree": 3, "disagree": 0}, "mean_difference": -26.7, "mean_absolute_difference_as_percent_of_the_mean_size": 36.1, "mean_absolute_difference_in_changes_between_members_as_percent_of_their_mean_size": 3.1}, "PBEsol against r²SCAN+rVV10": {"on_each_member's_sign": {"agree": 3, "disagree": 0}, "on_each_pair's_order": {"agree": 3, "disagree": 0}, "mean_difference": -31.2, "mean_absolute_difference_as_percent_of_the_mean_size": 42.3, "mean_absolute_difference_in_changes_between_members_as_percent_of_their_mean_size": 16.3}, "LDA against r²SCAN+rVV10": {"on_each_member's_sign": {"agree": 3, "disagree": 0}, "on_each_pair's_order": {"agree": 3, "disagree": 0}, "mean_difference": -63.7, "mean_absolute_difference_as_percent_of_the_mean_size": 86.2, "mean_absolute_difference_in_changes_between_members_as_percent_of_their_mean_size": 26.1}, "one-shot HSE06 against r²SCAN+rVV10": {"on_each_member's_sign": {"agree": 3, "disagree": 0}, "on_each_pair's_order": {"agree": 3, "disagree": 0}, "mean_difference": -9.03, "mean_absolute_difference_as_percent_of_the_mean_size": 12.2, "mean_absolute_difference_in_changes_between_members_as_percent_of_their_mean_size": 3.9}}}, {"quantity": "the film's gap, in eV", "methods_and_checks": ["Single points, in VASP unless another code is named, on r²SCAN+rVV10 structures that the learned potential PET-MAD searched, at 0 K with static nuclei. One-shot HSE06 is HSE06's energy and levels on r²SCAN+rVV10's orbitals, without self-consistency. The crystals' ionisation energies in HSE06, one-shot or self-consistent, against 9 from photoemission on oxides and GaN: 7% off on average (our mark is 10%), and 3 are too large in size; the changes between them are 71% off (mark 50%), and 24 of 27 go the right way. This missed our marks. A search with twice the effort, from another seed, found a lower form, by over 0.02 J/m², in 3 of 34 films with an ending or moved ions that keep their phase. The largest gain was 0.09 J/m², or 8% of their mean surface energy. The records give the forms so found, but a film with no such start may have missed as much. With hydrogen on the faces, the levels depend on which of several nearly tied arrangements is lowest. In 33 of our first 94 watered films with several forms, those within 0.1 eV of each other differed by over 0.5 eV in the vacuum's step, and by up to 1.9 eV, or 30% of an ionisation energy. One-shot gaps are wider than self-consistent ones by 10% in TiO2, 32% in CeO2, and within 5% of them in our other compounds that had both."], "members": [{"member": "TiO2", "r²SCAN+rVV10": 3.21, "one-shot HSE06": 4.8}, {"member": "SnO2", "r²SCAN+rVV10": 2.55, "one-shot HSE06": 3.63}, {"member": "GeO2", "r²SCAN+rVV10": 3.36, "one-shot HSE06": 4.54}], "agreement": {"margin": 0.05, "one-shot HSE06 against r²SCAN+rVV10": {"on_each_member's_sign": {"agree": 3, "disagree": 0}, "on_each_pair's_order": {"agree": 2, "disagree": 1}, "mean_difference": 1.28, "mean_absolute_difference_as_percent_of_the_mean_size": 42.2, "mean_absolute_difference_in_changes_between_members_as_percent_of_their_mean_size": 63.0}}}, {"quantity": "the crystal's ionisation energy through the film's faces, as their mean, in eV", "methods_and_checks": ["Single points, in VASP unless another code is named, on r²SCAN+rVV10 structures that the learned potential PET-MAD searched, at 0 K with static nuclei. One-shot HSE06 is HSE06's energy and levels on r²SCAN+rVV10's orbitals, without self-consistency. The crystals' ionisation energies in HSE06, one-shot or self-consistent, against 9 from photoemission on oxides and GaN: 7% off on average (our mark is 10%), and 3 are too large in size; the changes between them are 71% off (mark 50%), and 24 of 27 go the right way. This missed our marks. A search with twice the effort, from another seed, found a lower form, by over 0.02 J/m², in 3 of 34 films with an ending or moved ions that keep their phase. The largest gain was 0.09 J/m², or 8% of their mean surface energy. The records give the forms so found, but a film with no such start may have missed as much. With hydrogen on the faces, the levels depend on which of several nearly tied arrangements is lowest. In 33 of our first 94 watered films with several forms, those within 0.1 eV of each other differed by over 0.5 eV in the vacuum's step, and by up to 1.9 eV, or 30% of an ionisation energy. One-shot gaps are wider than self-consistent ones by 10% in TiO2, 32% in CeO2, and within 5% of them in our other compounds that had both."], "members": [{"member": "TiO2", "r²SCAN+rVV10": 8.09, "one-shot HSE06": 8.76}, {"member": "SnO2", "r²SCAN+rVV10": 8.93, "one-shot HSE06": 9.78}, {"member": "GeO2", "r²SCAN+rVV10": 8.6, "one-shot HSE06": 9.44}], "agreement": {"margin": 0.05, "one-shot HSE06 against r²SCAN+rVV10": {"on_each_member's_sign": {"agree": 3, "disagree": 0}, "on_each_pair's_order": {"agree": 3, "disagree": 0}, "mean_difference": 0.787, "mean_absolute_difference_as_percent_of_the_mean_size": 9.2, "mean_absolute_difference_in_changes_between_members_as_percent_of_their_mean_size": 21.4}}}, {"quantity": "the energy of the change from the bare film, against free HF at 0 K, in eV for each (HF taken up)", "methods_and_checks": ["Single points, in VASP unless another code is named, on r²SCAN+rVV10 structures that the learned potential PET-MAD searched, at 0 K with static nuclei. One-shot HSE06 is HSE06's energy and levels on r²SCAN+rVV10's orbitals, without self-consistency. It hasn't been checked against measurements. A search with twice the effort, from another seed, found a lower form, by over 0.02 J/m², in 3 of 34 films with an ending or moved ions that keep their phase. The largest gain was 0.09 J/m², or 8% of their mean surface energy. The records give the forms so found, but a film with no such start may have missed as much."], "members": [{"member": "TiO2", "r²SCAN+rVV10": -1.955, "r²SCAN": -1.842, "PBEsol": -1.65, "LDA": -1.92, "one-shot HSE06": -1.632}, {"member": "SnO2", "r²SCAN+rVV10": -2.453, "r²SCAN": -2.35, "PBEsol": -2.161, "LDA": -2.478, "one-shot HSE06": -2.193}, {"member": "GeO2", "r²SCAN+rVV10": -2.266, "r²SCAN": -2.14, "PBEsol": -1.99, "LDA": -2.361, "one-shot HSE06": -1.938}], "agreement": {"margin": 0.03, "all methods": {"on_each_member's_sign": {"agree": 3, "disagree": 0}, "on_each_pair's_order": {"agree": 3, "disagree": 0}}, "r²SCAN against r²SCAN+rVV10": {"on_each_member's_sign": {"agree": 3, "disagree": 0}, "on_each_pair's_order": {"agree": 3, "disagree": 0}, "mean_difference": 0.114, "mean_absolute_difference_as_percent_of_the_mean_size": 5.1, "mean_absolute_difference_in_changes_between_members_as_percent_of_their_mean_size": 4.6}, "PBEsol against r²SCAN+rVV10": {"on_each_member's_sign": {"agree": 3, "disagree": 0}, "on_each_pair's_order": {"agree": 3, "disagree": 0}, "mean_difference": 0.291, "mean_absolute_difference_as_percent_of_the_mean_size": 13.1, "mean_absolute_difference_in_changes_between_members_as_percent_of_their_mean_size": 5.8}, "LDA against r²SCAN+rVV10": {"on_each_member's_sign": {"agree": 3, "disagree": 0}, "on_each_pair's_order": {"agree": 3, "disagree": 0}, "mean_difference": -0.0283, "mean_absolute_difference_as_percent_of_the_mean_size": 2.3, "mean_absolute_difference_in_changes_between_members_as_percent_of_their_mean_size": 26.1}, "one-shot HSE06 against r²SCAN+rVV10": {"on_each_member's_sign": {"agree": 3, "disagree": 0}, "on_each_pair's_order": {"agree": 3, "disagree": 0}, "mean_difference": 0.304, "mean_absolute_difference_as_percent_of_the_mean_size": 13.6, "mean_absolute_difference_in_changes_between_members_as_percent_of_their_mean_size": 13.7}}}, {"quantity": "the mean surface stress, in N/m", "methods_and_checks": ["Single points, in VASP unless another code is named, on r²SCAN+rVV10 structures that the learned potential PET-MAD searched, at 0 K with static nuclei. One-shot HSE06 is HSE06's energy and levels on r²SCAN+rVV10's orbitals, without self-consistency. It hasn't been checked against measurements. A search with twice the effort, from another seed, found a lower form, by over 0.02 J/m², in 3 of 34 films with an ending or moved ions that keep their phase. The largest gain was 0.09 J/m², or 8% of their mean surface energy. The records give the forms so found, but a film with no such start may have missed as much."], "members": [{"member": "TiO2", "r²SCAN+rVV10": -0.18}, {"member": "SnO2", "r²SCAN+rVV10": -0.21}, {"member": "GeO2", "r²SCAN+rVV10": -0.8}]}]}